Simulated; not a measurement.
{"step": "CHCHCC* → CHCC* + CH*", "face": "Ru(10-15)", "about": "Part of a network of reactions for the thermal atomic layer deposition of Ru on itself. The slab was cut from the crystal at rev-vdW-DF2's lattice (a = 2.711, c = 4.276 Å), and is 7.2 Å thick, with its lowest 50% of atoms held. It has narrow (0001) terraces, between steps of both close-packed sorts. In rev-vdW-DF2's tests of this slab with Cl, CO and an adatom, a finer k-mesh than the energies' moved an energy of adsorption by up to 0.01 eV (0.6%), a wider cell (where the site was the same) by 0.01 eV (0.6%), and more held layers by 0.13 eV (7.0%), where the percentages are of those energies' mean size.", "method": "Plane-wave PAW DFT in our DFT code. rev-vdW-DF2 made the structures and vibrations, from starts that learned potentials proposed, and r²SCAN+rVV10, optB88-vdW and RPBE are single points on those structures. optB88-vdW is close kin to rev-vdW-DF2, so their agreement shows little, and RPBE has no dispersion, so it binds large fragments too weakly. A star marks what is adsorbed. Each fragment is alone in its cell on a clean face, where a film that grows is crowded and rough. Energies are electronic, with no zero-point energy unless they say so. The slab is Ru80, with its lowest 40 atoms held, in a cell of 1.35 nm² by 22.5 Å, with a dipole correction. Its k-mesh is 2×2 shifted for structures and 3×3 for energies, which are extrapolated from a Gaussian smearing of 0.2 eV. Each energy had a search for lower electronic states. rev-vdW-DF2's also tested for a magnet, and the other methods have spin only where it found one. Wavenumbers are with the slab held still, so by the reduced mass the stretch of a bond to one of its atoms is too low, by up to about half where that atom is much the lighter. Reactants and products are each at their lowest found, and apart, from runs that aren't among those timed here. Atoms count as bonded within 1.22 times the sum of their covalent radii plus 0.1 Å, and hollows of different stacking aren't told apart.", "search": "The learned potential PET-MAD began 18 scans and 40 guesses with the bonds half made, and refined the lowest, which it also tried at 24 other places. Another learned potential climbed from 32 copies of the lowest tops. DFT tried 3 of the lowest paths, and a lower one may exist. Moves between sites and conformers are taken to be faster than the step. One calculator jumped between all these structures, which is the likely cause of any warning on its trajectory's energy.", "known_errors": ["Against 15 barriers of small molecules on Ru, Rh, Ir and NiAl, derived from measurements (three are those of functionals that match molecular beams, one of them RPBE), the mean absolute error was 0.41 eV (46% of the mean size) in rev-vdW-DF2, 0.50 (55%) in r²SCAN+rVV10, 0.35 (39%) in optB88-vdW and 0.16 (18%) in RPBE. On average rev-vdW-DF2 put the 7 from the gas 0.56 eV (77%) too low, the 5 splittings on the surface 0.29 eV (31%) too low and the 3 recombinations 0.28 eV (22%) too high. In rev-vdW-DF2, 29 differences between them of over 0.2 eV (0.87 on average) were 58% off, and 86% had the right sign. So rev-vdW-DF2 missed our pass mark (0.2 eV and 25%, with differences under 50% off and 85% right in sign). RPBE met it. Trends between faces are barely tested. No measured case had a halogen, a precursor or a large ligand, or was on Mo or a silicide.", "A random 162 steps were searched again on PET-MAD alone, about three times as hard and from another seed. In rev-vdW-DF2 its top was over 0.1 eV lower (about 14% of a typical barrier) in 24, and that much higher in 11. Only 10 of the lower ones were converged saddles that lead to the products, and those were at most 0.5 eV lower.", "As a test of the program alone, VASP made r²SCAN+rVV10 single points on the same structures for 1099 steps of smaller fragments without spin. Its barriers differed from our DFT code's by a mean 0.004 eV (0.6% of their mean size), and by at most 0.03."], "outcome": "The top is a saddle that was converged on DFT's forces, with a negative curvature along its mode. DFT relaxations from its two sides gave the structures before and after it. Those could stop at 0.05 eV/Å, so either may be a shelf and no true minimum. The C–C distance is already 2.21 Å in the minimum before this saddle, which is past what counts as a bond. DFT also followed that first stretch, and its top lies 0.20 eV lower in rev-vdW-DF2.", "top_above_the_reactants_eV": {"rev-vdW-DF2": 0.99, "r²SCAN+rVV10": 1.04, "optB88-vdW": 1.02, "RPBE": 1.05, "range": "0.06 eV, 6% of their mean size (0.05 eV without RPBE)"}, "reaction_energy_eV": {"rev-vdW-DF2": -0.24, "r²SCAN+rVV10": -0.3, "optB88-vdW": -0.15, "RPBE": -0.13, "range": "0.17 eV, 83% of their mean size (0.15 eV without RPBE)", "signs": "agree"}, "rates": {"about": "By transition-state theory, at kT/h over the highest in free energy of the top and the two sides, with no tunnelling, diffusion or count of equivalent paths. Where two fragments meet, a constant is per site, and is to be multiplied by both coverages. The adsorbate's atoms vibrate harmonically on a rigid slab, with imaginary modes and those under 50 cm⁻¹ raised to that, which understates the entropy of what is loosely bound.", "°C": [200, 300, 400], "forward": {"rev-vdW-DF2_zero_point_change_to_the_top_eV": -0.1, "rev-vdW-DF2_prefactor_over_the_top_at_300_°C_per_s": "1.3e+13", "log10_rate_constant_per_s": {"rev-vdW-DF2": [3.6, 5.3, 6.6], "r²SCAN+rVV10": [3.0, 4.9, 6.2], "optB88-vdW": [3.2, 5.1, 6.3], "RPBE": [2.9, 4.8, 6.1], "range": [0.7, 0.5, 0.5], "range_without_RPBE": [0.6, 0.4, 0.4]}}, "backward": {"rev-vdW-DF2_zero_point_change_to_the_top_eV": 0.01, "rev-vdW-DF2_prefactor_over_the_top_at_300_°C_per_s": "5.4e+12", "log10_rate_constant_per_s": {"rev-vdW-DF2": [-0.5, 1.9, 3.5], "r²SCAN+rVV10": [-1.7, 0.9, 2.6], "optB88-vdW": [0.2, 2.4, 3.9], "RPBE": [0.0, 2.3, 3.8], "range": [1.9, 1.5, 1.3], "range_without_RPBE": [1.9, 1.5, 1.3]}}}, "in_rev-vdW-DF2": {"apart": {"CHCHCC*": "C to 3 Ru; C to 2 Ru (×2); C to 1 Ru", "CH*": "C to 4 Ru", "CHCC*": "C to 3 Ru; C to 2 Ru (×2)"}, "along_the_path": {"before": {"eV_against_the_top_on_the_structures_mesh": -0.22, "parting_C3–C5_Å": 2.21, "bonded": "C to 3 Ru (×2); C to 2 Ru (×2)"}, "top": {"eV_against_the_top_on_the_structures_mesh": 0.0, "parting_C3–C5_Å": 2.48, "bonded": "C to 3 Ru; C to 2 Ru (×3)"}, "after": {"eV_against_the_top_on_the_structures_mesh": -0.62, "parting_C3–C5_Å": 3.07, "bonded": "C to 3 Ru (×2); C to 2 Ru (×2)"}}, "at_the_top": {"bonds_to_the_slab_Å": {"C1–Ru(s)": [1.97, 2.07, 2.08], "C2–Ru(s)": [2.32, 2.35], "C3–Ru(s)": [2.13, 2.18], "C5–Ru(s)": [1.91, 1.98]}, "own_bonds_Å": {"C1–C2": 1.35, "C2–C3": 1.33, "C3–H4": 1.09, "C5–H6": 1.1}, "bader_charge_e": -1.2, "bader_charges_e": {"C1": -0.4, "C2": -0.34, "C3": -0.19, "H4": 0.12, "C5": -0.46, "H6": 0.08}, "work_function_eV": {"clean": 4.87, "with_it": 4.64}, "d_band_centre_of_the_bonded_atoms_when_clean_eV": -1.46, "largest_move_of_a_slab_atom_Å": 0.22, "wavenumbers_cm-1": "203i 208 258 266 322 388 415 474 494 603 647 663 790 860 1101 1695 3009 3127", "structure_Å": "C1 0.00 0.00 -0.05; C2 1.09 0.11 0.74; C3 2.14 0.17 1.55; H4 2.31 0.23 2.63; C5 4.36 1.02 0.87; H6 4.72 0.96 1.91; Ru(s) 0.31 1.45 -1.50; Ru(s) 0.65 -1.35 -1.49; Ru(s) -1.86 -0.21 -0.65; Ru(s) 2.69 1.62 0.02; Ru(s) 3.02 -1.00 0.01; Ru(s) 4.96 0.55 -0.89"}}, "run_times": ["a search for a fragment's poses with the learned potential PET-MAD (86 atoms): 688 s on 16 vCPUs (Intel Xeon).", "a search for a step's saddles with the learned potential PET-MAD (86 atoms): 730 s on 16 vCPUs (Intel Xeon).", "rev-vdW-DF2 search for a saddle and its ends in our DFT code, with the learned potential PET-MAD choosing the steps, 3 runs (86 atoms): 552 to 4,018 s each on 16 vCPUs (Intel Xeon).", "rev-vdW-DF2 relaxation of a slab in our DFT code (80 atoms): 45 s on 16 vCPUs (AMD EPYC).", "rev-vdW-DF2 single point on a slab in our DFT code, with a search for lower electronic states, 3 runs (80 to 86 atoms): 29 to 407 s each on 16 vCPUs (AMD EPYC).", "r²SCAN+rVV10 single point on a slab in our DFT code, with a search for lower electronic states, 2 runs (80 to 86 atoms): 156 to 325 s each on 16 vCPUs (AMD EPYC, Intel Xeon).", "optB88-vdW single point on a slab in our DFT code, with a search for lower electronic states, 2 runs (80 to 86 atoms): 54 to 155 s each on 16 vCPUs (AMD EPYC, Intel Xeon).", "RPBE single point on a slab in our DFT code, with a search for lower electronic states, 2 runs (80 to 86 atoms): 37 to 109 s each on 16 vCPUs (AMD EPYC, Intel Xeon).", "searches for saddles and their ends with a learned potential, and not DFT (86 atoms): 25 s on one shared H100.", "rev-vdW-DF2 force constants of an adsorbate by finite differences in our DFT code (86 atoms): 1,531 s on 16 vCPUs (Intel Xeon)."]}